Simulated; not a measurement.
{"material": "amorphous La₂O₃", "defect": "C in place of La", "method": "These results are calculated by density functional theory, in the hybrid HSE06 unless a key names another functional. The film is modelled by 6 periodic cells, with no surface, which were chosen from 9 for a low energy and a wide gap. First the learned potential PET-MAD-S 1.6 quenched them from the melt at about 400 K/ps, with springs to keep hot anions from pairing. r²SCAN then aged each by keeping whichever of over 100 local disturbances lowered it, and r²SCAN+rVV10 relaxed it to zero stress. Plain r²SCAN then relaxed its atoms once more. Each site is a random La atom of a cell. The film only relaxes about the defect, and isn't melted or annealed with it, so an impurity that was there during growth may be bonded otherwise. Our plane-wave PAW DFT code relaxed each charge at fixed volume and spin, first in r²SCAN (500 eV) from distorted starts and from the neighbouring charges' structures, and then in HSE06 (450 eV) from the best of those, at Γ. Spin–orbit coupling and zero-point motion are left out. Charged cells have Kumagai and Oba's correction, and vertical levels that of Gake et al., both in our own code, with the film's dielectric constants from perturbation theory in r²SCAN, at Γ in one to three of its cells.", "known_error": "In our tests, mostly on vacancies, H and main-group guests in oxides and nitrides, a site's thermodynamic level in HSE06 moved by 0.05 eV in VASP at the same structures (root mean square), by 0.2 in a cell four times as large, and by 0.2 with 60% more starts, which moved a mean of six sites by 0.1. Most hardly moved, and a few by 1 eV or more. Those starts moved HSE06's vertical levels by 0.4 eV, and formation energies in both HSE06 and r²SCAN by 0.2, apart from two sites in Si₃N₄. Where we compared them, HSE06's gaps of such cells lay from about 1.5 eV under measured ones (SiO₂ and AlN) to about 1 over (Nb₂O₅), so whether a level near an edge is in a real film's gap isn't settled.", "check_against_measurements": "In HSE06, eleven vertical levels in amorphous oxides were 0.9 eV from measured absorption, photoemission and detrapping energies (root mean square), which misses our bar of 0.6, though an absorption also has the attraction that these leave out. The error in a change was 1.2 eV, against 2.1 for predicting none. HSE06's thermodynamic levels in two silicate glasses failed against redox potentials in melts: under 80% of pairs were in order, and changes were worse than predicting none. A melt compensates each charge and these cells don't, and the errors follow the defect's charge, by about 1 eV for each unit.", "definitions": "A level is the Fermi level at which two relaxed charges are equal in energy, whatever barrier lies between them. A vertical level keeps the atoms of its first charge, and has no attraction between electron and hole. Each method's edges are its own highest filled and lowest empty levels of the same cell with nothing added. They can be tail states, and they and the film's own traps can lie on the miscoordinated atoms that a fast quench leaves. U is the level at which a charge gains an electron less that at which it loses one. It is given only at sites where every carrier is on or beside the defect, and the spin on the C changes in both steps with no bond between anions made or broken, so its mean needn't be the difference of the mean levels. A carrier counts as spread if under about half of it lies in a sphere of 15 atoms' volume. So small a cell can't hold a shallow, hydrogen-like state. A state with no unpaired electron is spin-restricted. Each method has its own state of each charge, which is the lowest that it found, except that one with a spread carrier has to be 0.7 eV lower to count, and one with a carrier trapped elsewhere 0.5 eV. Charges that weren't tried can be lower, as the film itself can trap further carriers. A bond is any contact within 0.45 Å of the covalent radii's sum that no third atom bridges at over 80°. Formation energies have the Fermi level at the method's own valence edge, and exchange atoms with graphite and double hcp La. They leave out what the glass itself gained, where undoing the defect shows a gain. If the C held all the change, its formal valence would be the charge plus 3. An atom's spin or share is that in its Voronoi cell.", "charges_tried": ["+1", "0", "−1"], "site": "3 of 6", "place_angstrom": [6.99, 3.82, 8.95], "bonds_of_the_La_that_was_there_in_r2scan": "O at 2.29, O at 2.38, O at 2.46, O at 2.50, O at 2.53, O at 2.57, O at 2.65 Å", "the_host_cells_atoms_by_number_of_bonds_in_r2scan": {"La": {"5": 4, "6": 26, "7": 11, "8": 1}, "O": {"3": 3, "4": 49, "5": 10, "6": 1}}, "structure_before_relaxing_made_from_the_r2scan_host": {"lattice_angstrom": [[12.016, 0.162, -0.108], [0.164, 12.496, -0.089], [-0.107, -0.09, 12.37]], "positions_angstrom": {"La1": [8.09, 1.04, 2.44], "La2": [10.42, 8.41, 5.29], "La3": [-0.1, 2.39, 2.33], "La4": [3.98, 11.62, 10.92], "La5": [6.84, 1.63, 11.67], "La6": [10.46, 0.33, 5.22], "La7": [6.87, 6.96, 11.58], "La8": [8.24, 8.17, 2.29], "La9": [6.95, 2.65, 5.37], "La10": [9.88, 7.03, 9.17], "La11": [1.73, 8.96, 7.64], "La12": [0.61, 5.46, 6.5], "La13": [4.09, 5.59, 7.23], "La14": [5.44, 10.59, 2.0], "La15": [4.31, 4.54, 11.42], "La16": [10.5, 10.83, 1.85], "La17": [5.06, 8.24, 4.88], "La18": [2.74, 5.06, 3.24], "La19": [1.53, 2.1, 5.25], "La20": [10.28, 0.56, 11.14], "La21": [1.36, 2.12, 11.33], "La22": [0.82, 9.83, 11.17], "La23": [10.09, 4.97, 3.71], "La24": [1.81, 8.53, 3.94], "La25": [10.39, 3.1, 8.25], "La26": [7.29, 0.26, 8.06], "La27": [10.23, 10.38, 8.37], "La28": [7.69, 10.49, 11.68], "La29": [0.91, -0.04, 8.38], "La30": [6.61, 9.13, 8.41], "La31": [4.17, 1.62, 1.96], "La32": [3.94, 2.12, 8.11], "La33": [3.46, 7.8, 0.71], "La34": [1.84, 11.6, 1.88], "La35": [6.62, 4.45, 1.97], "La36": [7.77, 6.21, 6.21], "La37": [7.89, 10.69, 4.97], "La38": [4.38, 11.75, 5.57], "La39": [9.56, 4.2, 12.11], "La40": [11.58, 7.22, 1.03], "La41": [1.01, 6.06, 10.17], "O42": [9.82, 9.05, 0.65], "O43": [1.26, 7.61, 11.94], "O44": [11.86, 8.51, 9.18], "O45": [8.92, 2.59, 10.29], "O46": [5.72, 7.41, 7.06], "O47": [6.34, 10.86, 6.94], "O48": [0.58, 9.56, 2.28], "O49": [10.22, 6.06, 5.81], "O50": [6.15, 2.35, 3.12], "O51": [3.91, 8.79, 2.81], "O52": [0.32, 0.38, 3.64], "O53": [2.62, 3.73, 6.58], "O54": [11.26, 2.4, 12.38], "O55": [11.62, 11.53, 9.78], "O56": [3.37, 6.47, 4.98], "O57": [8.02, 0.51, 4.67], "O58": [4.53, 4.22, 9.1], "O59": [2.13, 6.62, 8.14], "O60": [2.72, 0.95, 9.76], "O61": [5.93, 1.59, 9.54], "O62": [8.09, 8.43, 10.17], "O63": [5.25, 2.86, 0.33], "O64": [6.81, 4.64, 11.18], "O65": [5.87, 10.48, 10.16], "O66": [5.72, 10.38, 4.26], "O67": [11.59, 5.16, 8.44], "O68": [8.32, 2.35, 7.31], "O69": [7.88, 10.73, 2.4], "O70": [11.08, 4.86, 1.6], "O71": [0.34, 4.13, 4.52], "O72": [11.8, 1.82, 9.55], "O73": [8.12, 6.11, 1.14], "O74": [1.67, 6.81, 2.33], "O75": [3.26, 9.58, 5.79], "O76": [7.74, 4.77, 4.2], "O77": [6.17, 4.46, 6.73], "O78": [0.59, 7.74, 5.82], "O79": [8.89, 12.37, 12.69], "O80": [10.71, 6.13, 11.22], "O81": [5.46, 1.21, 6.56], "O82": [3.86, 12.18, 3.16], "O83": [8.54, 5.4, 8.36], "O84": [1.99, 4.29, 11.29], "O85": [2.57, 0.61, 6.73], "O86": [9.27, 11.73, 6.82], "O87": [14.35, 10.63, 9.37], "O88": [2.57, 0.74, 0.43], "O89": [5.75, -0.14, 0.42], "O90": [3.02, 10.16, 12.54], "O91": [4.43, 5.47, 1.65], "O92": [7.6, 8.12, 4.58], "O93": [12.02, 11.83, 0.25], "O94": [8.65, 11.66, 9.81], "O95": [4.6, 6.82, 11.29], "O96": [10.21, 10.54, 4.2], "O97": [9.96, 2.22, 3.42], "O98": [6.44, 8.77, 0.72], "O99": [10.35, 7.37, 3.17], "O100": [0.09, 10.6, 7.09], "O101": [2.34, 2.74, 2.95], "O102": [8.15, 2.97, 0.99], "O103": [11.69, 1.76, 6.62], "O104": [8.92, 8.48, 7.31], "C105": [6.99, 3.82, 8.95]}}, "gap_in_hse06_ev": 4.67, "gap_in_r2scan_ev": 3.67, "levels": [{"charges": "+1/0", "above_valence_edge_in_hse06_ev": 4.16, "below_conduction_edge_in_hse06_ev": 0.51, "above_valence_edge_in_r2scan_ev": 3.46}, {"charges": "0/−1", "above_valence_edge_in_hse06_ev": 2.49, "below_conduction_edge_in_hse06_ev": 2.18, "above_valence_edge_in_r2scan_ev": 1.63}, {"charges": "+1/−1", "above_valence_edge_in_hse06_ev": 3.32, "below_conduction_edge_in_hse06_ev": 1.35, "above_valence_edge_in_r2scan_ev": 2.54}], "vertical_levels": [{"from_charge": "0", "to_charge": "+1", "above_valence_edge_in_hse06_ev": 2.14, "below_conduction_edge_in_hse06_ev": 2.53}, {"from_charge": "0", "to_charge": "−1", "above_valence_edge_in_hse06_ev": 4.68, "below_conduction_edge_in_hse06_ev": -0.02, "notes_on_hse06": ["Here it lies within the conduction band."]}, {"from_charge": "−1", "to_charge": "0", "above_valence_edge_in_hse06_ev": 0.18, "below_conduction_edge_in_hse06_ev": 4.48}], "u_by_charge_in_hse06_ev": {"0": -1.67}, "states_in_hse06": [{"charge": "+1", "unpaired_electrons": 0, "lowest_of_the_charges_tried_at_fermi_levels": "below 3.32 eV", "formation_energy_in_r2scan_ev": 4.23, "correction_included_in_hse06_ev": -0.12, "bonds_of_the_added_C": "O at 1.27, O at 1.29, O at 1.30 Å", "unpaired_electrons_tried_in_either_method": [0], "starts": {"HSE06": 3, "r²SCAN": 10}, "largest_force_ev_per_angstrom": 0.019, "relaxed_positions_of_atoms_that_moved_over_0.15_angstrom": {"La1": [8.2, 1.23, 2.25], "La3": [0.12, 2.47, 2.29], "La4": [4.17, 11.42, 10.67], "La5": [6.78, 1.48, 11.48], "La6": [10.34, 0.56, 5.25], "La7": [6.56, 7.11, 11.38], "La8": [8.15, 8.07, 2.18], "La9": [7.05, 2.56, 5.28], "La15": [4.17, 4.4, 11.23], "La17": [5.11, 8.37, 4.97], "La18": [2.75, 5.11, 3.65], "La25": [10.28, 2.97, 8.25], "La26": [7.5, 0.38, 8.07], "La27": [10.31, 10.3, 8.27], "La30": [6.83, 9.22, 8.33], "La31": [4.07, 1.77, 1.99], "La32": [4.08, 1.92, 8.29], "La33": [3.41, 7.53, 0.91], "La36": [7.82, 6.33, 6.15], "O45": [8.69, 1.87, 9.87], "O46": [5.86, 7.38, 7.09], "O48": [0.53, 9.6, 2.44], "O52": [0.35, 0.61, 3.71], "O53": [2.64, 4.1, 6.17], "O56": [3.56, 6.67, 5.16], "O57": [8.0, 0.53, 4.44], "O58": [3.69, 4.02, 9.06], "O60": [2.65, 0.85, 9.89], "O61": [5.62, 0.79, 9.62], "O62": [8.15, 8.17, 10.13], "O63": [5.23, 2.87, 0.18], "O64": [6.57, 4.8, 9.85], "O65": [5.81, 9.81, 10.27], "O68": [8.81, 2.11, 6.7], "O69": [7.9, 10.5, 2.28], "O73": [7.81, 6.05, 0.76], "O74": [1.67, 6.81, 2.51], "O76": [7.6, 4.82, 4.29], "O77": [6.45, 4.43, 7.64], "O79": [8.76, 12.39, 12.55], "O81": [5.62, 1.32, 6.57], "O82": [3.87, 12.26, 3.0], "O83": [8.36, 5.07, 8.55], "O84": [1.91, 4.35, 11.55], "O85": [2.69, 0.66, 6.83], "O88": [1.95, 1.31, 0.96], "O89": [5.78, -0.36, 0.13], "O90": [2.94, 10.47, 12.51], "O91": [4.37, 5.43, 1.9], "O94": [8.47, 11.21, 9.6], "O95": [4.32, 6.64, 11.32], "O97": [9.93, 2.36, 3.29], "O99": [10.22, 7.28, 3.15], "O101": [2.54, 2.86, 3.27], "O102": [8.03, 3.06, 0.76], "O104": [9.04, 8.34, 7.28], "C105": [7.11, 4.75, 8.7]}}, {"charge": "0", "unpaired_electrons": 1, "carriers": "on or beside the defect", "formation_energy_in_r2scan_ev": 7.69, "bonds_of_the_added_C": "O at 1.32, O at 1.34, O at 1.35 Å", "atoms_with_most_spin": [{"atom": "C105", "spin": 0.39}, {"atom": "O64", "spin": 0.12, "from_the_added_atom_angstrom": 1.3, "bonds": "C at 1.32, La at 2.61, La at 2.63 Å"}, {"atom": "O83", "spin": 0.1, "from_the_added_atom_angstrom": 1.3, "bonds": "C at 1.34, La at 2.53, La at 2.74, La at 2.82 Å"}], "other_minima": [{"uncorrected_energy_over_this_in_hse06_ev": -0.31, "unpaired_electrons": 1, "carriers": "some trapped elsewhere in the film"}], "unpaired_electrons_tried_in_either_method": [1], "starts": {"HSE06": 3, "r²SCAN": 15}, "largest_force_ev_per_angstrom": 0.033, "relaxed_positions_of_atoms_that_moved_over_0.15_angstrom": {"La1": [8.34, 1.31, 2.33], "La2": [10.25, 8.35, 5.31], "La3": [0.13, 2.54, 2.25], "La4": [4.2, 11.61, 10.59], "La5": [6.76, 1.58, 11.53], "La6": [10.52, 0.06, 5.44], "La7": [6.85, 6.97, 11.42], "La14": [5.32, 10.58, 1.82], "La15": [4.32, 4.4, 11.13], "La17": [5.07, 8.39, 4.93], "La18": [2.74, 5.08, 3.66], "La20": [10.39, 0.45, 11.24], "La21": [1.27, 2.3, 11.26], "La22": [1.04, 9.87, 11.2], "La25": [10.32, 3.08, 8.11], "La30": [6.82, 9.12, 8.21], "La31": [4.09, 1.78, 1.99], "La32": [4.08, 2.04, 8.12], "La33": [3.51, 7.4, 0.91], "La34": [1.76, 11.74, 1.88], "La36": [7.65, 6.06, 6.19], "La37": [7.82, 10.79, 4.73], "La39": [9.67, 4.34, 12.25], "O43": [1.41, 7.66, 12.0], "O45": [8.65, 3.32, 10.1], "O47": [6.22, 10.8, 6.76], "O49": [10.1, 5.94, 5.9], "O52": [0.28, 0.51, 3.68], "O53": [2.55, 4.05, 6.22], "O56": [3.4, 6.75, 5.1], "O57": [8.34, 0.5, 4.49], "O58": [3.85, 4.11, 8.98], "O61": [5.64, 1.03, 9.58], "O63": [5.19, 2.82, 0.17], "O64": [6.78, 4.6, 10.28], "O65": [5.97, 10.3, 10.0], "O66": [5.65, 10.49, 4.08], "O68": [8.55, 2.0, 7.1], "O69": [7.88, 10.52, 2.3], "O70": [11.21, 5.0, 1.6], "O72": [11.61, 1.84, 9.56], "O73": [7.96, 6.05, 0.92], "O75": [3.17, 9.73, 5.72], "O77": [6.0, 4.45, 6.41], "O80": [10.92, 6.2, 11.27], "O81": [5.57, 1.15, 6.47], "O82": [3.84, 12.25, 2.96], "O83": [8.35, 5.03, 8.63], "O84": [2.04, 4.42, 11.46], "O86": [9.1, 11.38, 6.79], "O88": [1.98, 1.37, 0.89], "O89": [5.82, -0.28, 0.1], "O90": [3.02, 10.61, 12.45], "O91": [4.41, 5.39, 1.98], "O94": [8.74, 11.8, 9.82], "O95": [4.61, 6.61, 11.38], "O97": [10.01, 2.63, 3.04], "O98": [6.47, 8.76, 0.53], "O100": [-0.01, 10.78, 7.08], "O101": [2.54, 2.81, 3.28], "O102": [8.01, 3.06, 0.74], "O104": [9.0, 8.28, 7.43], "C105": [8.0, 4.47, 9.8]}}, {"charge": "−1", "unpaired_electrons": 0, "carriers": "on or beside the defect", "lowest_of_the_charges_tried_at_fermi_levels": "above 3.32 eV", "formation_energy_in_r2scan_ev": 9.31, "correction_included_in_hse06_ev": 0.23, "bonds_of_the_added_C": "O at 1.27, O at 1.29, La at 2.79, La at 3.10 Å", "other_minima": [{"uncorrected_energy_over_this_in_hse06_ev": 0.83, "unpaired_electrons": 0}], "unpaired_electrons_tried_in_either_method": [0, 2], "starts": {"HSE06": 2, "r²SCAN": 26}, "largest_force_ev_per_angstrom": 0.029, "relaxed_positions_of_atoms_that_moved_over_0.15_angstrom": {"La1": [8.14, 1.19, 2.23], "La2": [10.34, 8.24, 5.26], "La3": [0.14, 2.43, 2.24], "La4": [4.17, 11.5, 10.7], "La5": [6.8, 1.59, 11.45], "La6": [10.3, 0.7, 5.23], "La7": [6.72, 7.05, 11.5], "La10": [9.86, 6.95, 9.31], "La15": [4.22, 4.47, 11.18], "La18": [2.77, 5.09, 3.61], "La23": [10.11, 4.81, 3.75], "La25": [10.26, 2.99, 8.23], "La26": [7.53, 0.37, 8.05], "La27": [10.36, 10.29, 8.26], "La30": [6.83, 9.19, 8.35], "La32": [4.13, 1.92, 8.23], "La33": [3.45, 7.59, 0.92], "La36": [7.65, 6.09, 6.15], "La37": [7.94, 10.78, 4.85], "La39": [9.67, 4.3, 12.21], "O42": [9.89, 8.96, 0.77], "O45": [8.72, 1.87, 9.81], "O48": [0.58, 9.62, 2.45], "O49": [10.1, 5.88, 5.87], "O52": [0.37, 0.56, 3.67], "O53": [2.57, 4.06, 6.16], "O56": [3.44, 6.74, 5.1], "O57": [8.04, 0.49, 4.4], "O58": [3.96, 4.03, 9.01], "O61": [5.65, 0.8, 9.61], "O62": [8.18, 8.33, 10.24], "O63": [5.23, 2.97, 0.17], "O64": [6.8, 4.59, 10.25], "O65": [5.87, 10.02, 10.29], "O67": [11.49, 5.12, 8.55], "O68": [8.8, 2.17, 6.64], "O69": [7.93, 10.66, 2.25], "O73": [7.95, 6.09, 0.9], "O74": [1.69, 6.81, 2.5], "O77": [5.99, 4.52, 6.33], "O79": [8.68, 12.48, 12.43], "O80": [10.87, 6.17, 11.32], "O81": [5.64, 1.19, 6.57], "O83": [8.27, 4.98, 8.61], "O84": [1.96, 4.36, 11.45], "O88": [1.97, 1.27, 0.88], "O89": [5.62, -0.11, 0.29], "O90": [2.96, 10.45, 12.51], "O91": [4.41, 5.54, 1.93], "O94": [8.58, 11.26, 9.59], "O95": [4.47, 6.7, 11.36], "O96": [10.14, 10.31, 4.19], "O97": [9.97, 2.27, 3.21], "O99": [10.25, 7.2, 3.17], "O100": [0.29, 10.53, 7.14], "O101": [2.57, 2.83, 3.19], "O102": [8.06, 3.08, 0.76], "O104": [9.02, 8.34, 7.4], "C105": [7.87, 5.14, 9.83]}}]}